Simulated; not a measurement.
{"material": "amorphous Hf₀.₉Al₀.₁O₁.₉₅ on InAlAs₂", "family": "amorphous insulators on silicon, germanium and other cubic channels", "design": {"channel": "InAlAs2", "host": "Hf", "guest": "Al", "share": 0.1, "nitrogen": 0}, "what": "one periodic stack of amorphous Hf₀.₉Al₀.₁O₁.₉₅ and InAlAs₂(001), with two interfaces", "formula": "Al28Hf40In24As40O98", "method": "A stack is periodic, with two abrupt interfaces on InAlAs₂(001), and has no native oxide, interlayer, hydrogen or fixed charge. Both of the channel's faces end in Al and In. The insulator has just enough extra anions to take the electrons of the faces' cut bonds. The channel is an unstrained, ordered cell of eight atoms, and not a random alloy. The insulator was melted and quenched between the faces by the learned potential PET-MAD, with every mass set to 25 u, under restraints that keep the channel whole, its back bonds free of anions, the anions apart and the film unpolarised. Then r²SCAN relaxed it for up to about eight steps at one k-point, with the channel's inner planes held, and lined up the two sides by the potentials at their atoms. The insulator's edges are medians over 6 cells of the glass alone, which PET-MAD quenched and r²SCAN relaxed. They are from PBE0 with 1/ε∞ of exact exchange, in one snapshot of PET-MAD's zero-point and 300 K vibrations. The channel's edges are HSE06's at r²SCAN's lattice, with the valence edge raised as spin–orbit coupling raises r²SCAN's. The code is our DFT code, but for the channel's lattice and spin–orbit shift and the glass's ε∞, which are VASP's.", "check_against_measurements": {"summary": "This method failed its check, against internal photoemission from one group on 12 channels and photoemission from seven groups on silicon. Between channels, a change in the insulator's conduction edge over the channel's valence edge was 0.68 eV off (root mean square), where 0.5 was allowed and predicting no change gives 0.70. A change of insulator was 0.69 eV off for electrons, against 0.64, and 0.87 for holes, against 0.92. Without silica, both were about twice as far off as predicting no change. Against internal photoemission, the conduction edges of insulators other than silica lay 0.5 eV too low on silicon, on average, and 0.5 eV too high on germanium. Barriers for holes were 0.7 eV too high on average, and Al₂O₃'s and HfO₂'s on silicon 0.9 to 2.3 eV too high. Nine of the alloy channels weren't compared, SiGe among them. The channel's gap, which the barrier for electrons subtracts, is unchecked, as are the density, the permittivity and the bonds.", "properties": {}}, "caveats": ["The potential feels no long-range field, and it sets where the ions near the interface end up, and so the interface's dipole. Melting eight pairs again in r²SCAN moved their mean barriers by up to 0.7 eV, and the standard errors leave that out.", "A stack has a gap if r²SCAN gives it over 0.3 eV at its one k-point. The others are averaged in, and the mean is unsound if they are the majority.", "By our own rule, a cell is partly crystallised if its cations' strongest Bragg peak is over half a perfect crystal's. Glassy ones have 0.15 to 0.4 of it, and some lie between.", "The hybrid's gaps of these glasses can miss those of real films by about 2 eV either way. Silica's is 9.9 eV against a measured 8.9 (Afanas'ev and Stesmans, 2000)."], "this_stack": {"electron_barrier_ev": 2.064, "hole_barrier_ev": 2.641, "r2scan_gap_at_one_k_point_ev": 2.04}, "mean_of_all_stacks": {"electron_barrier_ev": 1.857, "hole_barrier_ev": 2.849, "percent_with_a_gap": 100.0}, "partly_crystallised": false, "strongest_bragg_peak_of_the_cations": 0.173, "mean_atom_of_the_channel_faces": {"bonds_to_insulator_anions": 2.062, "bonds_to_insulator_cations": 0.125, "bonds_along_the_face": 0.0, "share_with_under_four_bonds": 0.0}, "largest_force_left_ev_angstrom": 0.324, "quench_ps": 13.8, "structure_from_learned_potential": {"lattice_angstrom": [[11.771, 0.0, 0.0], [0.0, 11.771, 0.0], [0.0, 0.0, 30.879]], "sites_fractional": [["Al", 0.9955, 0.9845, 0.4654], ["In", 0.2601, 0.2708, 0.4644], ["Al", 0.9738, 0.4951, 0.4792], ["In", 0.2822, 0.7858, 0.4702], ["Al", 0.4812, 0.0067, 0.4825], ["In", 0.7689, 0.275, 0.4742], ["Al", 0.4801, 0.446, 0.4885], ["In", 0.7608, 0.7912, 0.4877], ["As", 0.099, 0.3811, 0.4278], ["As", 0.3948, 0.1315, 0.4254], ["As", 0.1213, 0.8701, 0.4207], ["As", 0.3959, 0.6156, 0.4375], ["As", 0.6057, 0.3692, 0.4285], ["As", 0.8878, 0.1321, 0.4276], ["As", 0.6035, 0.8772, 0.4362], ["As", 0.8748, 0.6404, 0.434], ["Al", 0.0011, 0.2516, 0.379], ["In", 0.2561, 0.0069, 0.3792], ["Al", 0.9947, 0.7447, 0.3806], ["In", 0.2505, 0.5061, 0.3839], ["Al", 0.5042, 0.2511, 0.3781], ["In", 0.7438, 0.998, 0.384], ["Al", 0.5017, 0.7452, 0.3846], ["In", 0.7481, 0.5048, 0.3845], ["As", 0.1142, 0.125, 0.3335], ["As", 0.3858, 0.375, 0.3335], ["As", 0.1142, 0.625, 0.3335], ["As", 0.3858, 0.875, 0.3335], ["As", 0.6142, 0.125, 0.3335], ["As", 0.8858, 0.375, 0.3335], ["As", 0.6142, 0.625, 0.3335], ["As", 0.8858, 0.875, 0.3335], ["Al", 0.0, 0.0, 0.2859], ["In", 0.25, 0.25, 0.2859], ["Al", 0.0, 0.5, 0.2859], ["In", 0.25, 0.75, 0.2859], ["Al", 0.5, 0.0, 0.2859], ["In", 0.75, 0.25, 0.2859], ["Al", 0.5, 0.5, 0.2859], ["In", 0.75, 0.75, 0.2859], ["As", 0.1142, 0.375, 0.2382], ["As", 0.3858, 0.125, 0.2382], ["As", 0.1142, 0.875, 0.2382], ["As", 0.3858, 0.625, 0.2382], ["As", 0.6142, 0.375, 0.2382], ["As", 0.8858, 0.125, 0.2382], ["As", 0.6142, 0.875, 0.2382], ["As", 0.8858, 0.625, 0.2382], ["Al", 0.0, 0.25, 0.1906], ["In", 0.25, 0.0, 0.1906], ["Al", 0.0, 0.75, 0.1906], ["In", 0.25, 0.5, 0.1906], ["Al", 0.5, 0.25, 0.1906], ["In", 0.75, 0.0, 0.1906], ["Al", 0.5, 0.75, 0.1906], ["In", 0.75, 0.5, 0.1906], ["As", 0.1142, 0.125, 0.1429], ["As", 0.3858, 0.375, 0.1429], ["As", 0.1142, 0.625, 0.1429], ["As", 0.3858, 0.875, 0.1429], ["As", 0.6142, 0.125, 0.1429], ["As", 0.8858, 0.375, 0.1429], ["As", 0.6142, 0.625, 0.1429], ["As", 0.8858, 0.875, 0.1429], ["Al", 0.0015, 0.0025, 0.0979], ["In", 0.2535, 0.256, 0.0912], ["Al", 0.0005, 0.4988, 0.096], ["In", 0.2557, 0.7487, 0.0946], ["Al", 0.5008, 0.0029, 0.0937], ["In", 0.7481, 0.2548, 0.0941], ["Al", 0.498, 0.501, 0.0957], ["In", 0.7462, 0.7529, 0.095], ["As", 0.1183, 0.3926, 0.0432], ["As", 0.4069, 0.1382, 0.0428], ["As", 0.1197, 0.8851, 0.0509], ["As", 0.3962, 0.6305, 0.0447], ["As", 0.6054, 0.3756, 0.0501], ["As", 0.8939, 0.1266, 0.0508], ["As", 0.6097, 0.8759, 0.0434], ["As", 0.8904, 0.6267, 0.0502], ["Al", 0.0105, 0.2502, 0.0016], ["In", 0.25, 0.0211, 0.0068], ["Al", 0.0012, 0.7612, 0.0057], ["In", 0.2319, 0.5499, 0.9967], ["Al", 0.5314, 0.232, 0.9817], ["In", 0.7821, 0.9726, 0.0067], ["Al", 0.5225, 0.7368, 0.9901], ["In", 0.7213, 0.53, 0.0113], ["O", 0.1025, 0.6815, 0.9779], ["O", 0.2915, 0.0956, 0.5886], ["O", 0.8364, 0.4726, 0.7788], ["O", 0.8941, 0.9068, 0.4928], ["O", 0.9121, 0.8342, 0.6261], ["O", 0.6788, 0.1097, 0.7283], ["Hf", 0.0258, 0.0979, 0.7383], ["Hf", 0.4119, 0.8087, 0.6726], ["Hf", 0.6153, 0.186, 0.8717], ["O", 0.2699, 0.5721, 0.9307], ["O", 0.3867, 0.337, 0.7437], ["O", 0.7121, 0.2753, 0.5395], ["O", 0.5615, 0.0656, 0.5235], ["Hf", 0.7333, 0.4536, 0.5523], ["O", 0.6841, 0.6441, 0.7655], ["O", 0.7309, 0.1428, 0.8243], ["O", 0.9598, 0.9449, 0.7587], ["Hf", 0.3149, 0.1764, 0.7361], ["O", 0.8215, 0.0409, 0.9444], ["Al", 0.7981, 0.1889, 0.9497], ["O", 0.0289, 0.1453, 0.8051], ["O", 0.9349, 0.7037, 0.8019], ["Hf", 0.9919, 0.8572, 0.8144], ["O", 0.5922, 0.4807, 0.5206], ["O", 0.7168, 0.4737, 0.9398], ["Hf", 0.4814, 0.9245, 0.7581], ["O", 0.9936, 0.7666, 0.8879], ["O", 0.2697, 0.2426, 0.7963], ["Hf", 0.9475, 0.5467, 0.8208], ["O", 0.9302, 0.3711, 0.8535], ["O", 0.1109, 0.9498, 0.5894], ["O", 0.5565, 0.726, 0.6503], ["O", 0.0524, 0.454, 0.7767], ["O", 0.7446, 0.8169, 0.9084], ["O", 0.2434, 0.5889, 0.7681], ["O", 0.1202, 0.9531, 0.8469], ["Hf", 0.28, 0.5265, 0.6419], ["O", 0.6764, 0.2041, 0.9801], ["Hf", 0.1267, 0.2993, 0.6654], ["O", 0.5251, 0.5072, 0.7925], ["O", 0.8756, 0.5308, 0.5867], ["O", 0.1901, 0.062, 0.757], ["Hf", 0.1181, 0.6649, 0.5515], ["O", 0.0744, 0.9932, 0.6852], ["Hf", 0.6636, 0.7104, 0.7047], ["O", 0.767, 0.8466, 0.7008], ["Hf", 0.8259, 0.6976, 0.596], ["O", 0.9711, 0.7327, 0.5574], ["O", 0.6047, 0.5365, 0.6963], ["O", 0.9991, 0.4274, 0.6763], ["Hf", 0.9388, 0.3671, 0.7368], ["O", 0.1708, 0.6027, 0.6057], ["O", 0.6291, 0.9075, 0.7894], ["O", 0.8542, 0.425, 0.5011], ["O", 0.2052, 0.7994, 0.5307], ["O", 0.3635, 0.6581, 0.8479], ["Hf", 0.9453, 0.9163, 0.5585], ["O", 0.3321, 0.9993, 0.8401], ["O", 0.5033, 0.1754, 0.9271], ["Hf", 0.2065, 0.7339, 0.7332], ["Hf", 0.6147, 0.1625, 0.5707], ["O", 0.5192, 0.5884, 0.904], ["Hf", 0.5256, 0.6779, 0.7989], ["O", 0.6224, 0.734, 0.8494], ["O", 0.8655, 0.2989, 0.6161], ["O", 0.1172, 0.579, 0.8497], ["Hf", 0.1893, 0.1062, 0.822], ["O", 0.8887, 0.8329, 0.9803], ["O", 0.6769, 0.6193, 0.5766], ["Hf", 0.6841, 0.9022, 0.8493], ["Hf", 0.5869, 0.5609, 0.629], ["O", 0.4174, 0.8206, 0.8052], ["Hf", 0.845, 0.4462, 0.6449], ["Hf", 0.8961, 0.2067, 0.8415], ["Hf", 0.2207, 0.0009, 0.5391], ["O", 0.2379, 0.17, 0.8815], ["O", 0.0678, 0.0129, 0.5131], ["O", 0.0592, 0.7559, 0.7065], ["Al", 0.7151, 0.1976, 0.7696], ["O", 0.6823, 0.4214, 0.615], ["O", 0.3225, 0.8616, 0.7265], ["Hf", 0.4532, 0.3428, 0.8058], ["O", 0.2543, 0.169, 0.6751], ["Hf", 0.9153, 0.1468, 0.6297], ["Hf", 0.2694, 0.8396, 0.84], ["Hf", 0.387, 0.0863, 0.8924], ["Hf", 0.9075, 0.8955, 0.9177], ["Hf", 0.3193, 0.2626, 0.5686], ["O", 0.5691, 0.3589, 0.8657], ["O", 0.118, 0.1633, 0.9798], ["O", 0.4303, 0.5222, 0.6158], ["O", 0.579, 0.0135, 0.8768], ["Hf", 0.6738, 0.472, 0.7516], ["O", 0.9068, 0.294, 0.9628], ["O", 0.1588, 0.7914, 0.7943], ["O", 0.0852, 0.5474, 0.5095], ["O", 0.7867, 0.3979, 0.7054], ["O", 0.0013, 0.5168, 0.927], ["O", 0.2361, 0.3595, 0.6131], ["Hf", 0.5556, 0.4347, 0.9215], ["O", 0.0568, 0.9451, 0.9403], ["O", 0.4379, 0.7648, 0.9467], ["Al", 0.2549, 0.5723, 0.8264], ["O", 0.3057, 0.6697, 0.6808], ["O", 0.6216, 0.3145, 0.7755], ["O", 0.7772, 0.8236, 0.5547], ["O", 0.4656, 0.1911, 0.8402], ["O", 0.8159, 0.5661, 0.8739], ["O", 0.3666, 0.3661, 0.5107], ["O", 0.2412, 0.7691, 0.8971], ["O", 0.8639, 0.2345, 0.7703], ["O", 0.6658, 0.0912, 0.6258], ["O", 0.3529, 0.9431, 0.4992], ["O", 0.8584, 0.9331, 0.85], ["O", 0.2381, 0.1733, 0.5196], ["Hf", 0.6894, 0.0076, 0.6811], ["O", 0.7726, 0.2496, 0.897], ["O", 0.4398, 0.0846, 0.7538], ["Hf", 0.1066, 0.653, 0.9117], ["O", 0.51, 0.7429, 0.7366], ["O", 0.0821, 0.1733, 0.6219], ["Hf", 0.1205, 0.0875, 0.9226], ["O", 0.8611, 0.0311, 0.6756], ["O", 0.7768, 0.6296, 0.6568], ["O", 0.8772, 0.0572, 0.5777], ["O", 0.4782, 0.2478, 0.5835], ["O", 0.1271, 0.2768, 0.7337], ["O", 0.6467, 0.6644, 0.9731], ["Hf", 0.9426, 0.8714, 0.6878], ["Al", 0.3716, 0.6732, 0.9093], ["O", 0.2251, 0.4382, 0.6939], ["O", 0.2905, 0.0235, 0.9399], ["O", 0.4727, 0.3666, 0.968], ["Hf", 0.8742, 0.4245, 0.9121], ["O", 0.5362, 0.9266, 0.6935], ["O", 0.3117, 0.4364, 0.8206], ["Hf", 0.2219, 0.4102, 0.7599], ["Hf", 0.1973, 0.0265, 0.639], ["Hf", 0.6895, 0.6592, 0.9048], ["O", 0.3159, 0.9053, 0.6377], ["O", 0.9696, 0.2166, 0.6931], ["O", 0.988, 0.1446, 0.8896]]}, "structure_after_r2scan": {"lattice_angstrom": [[11.771, 0.0, 0.0], [0.0, 11.771, 0.0], [0.0, 0.0, 30.879]], "sites_fractional": [["Al", 0.993, 0.9781, 0.4659], ["In", 0.2577, 0.2605, 0.4657], ["Al", 0.9721, 0.4871, 0.4782], ["In", 0.2821, 0.7791, 0.4699], ["Al", 0.4817, 0.9979, 0.4834], ["In", 0.7663, 0.267, 0.4734], ["Al", 0.4768, 0.4333, 0.4885], ["In", 0.7594, 0.7815, 0.485], ["As", 0.0997, 0.3733, 0.428], ["As", 0.3958, 0.1264, 0.4262], ["As", 0.1214, 0.8663, 0.4214], ["As", 0.3966, 0.6107, 0.4371], ["As", 0.6051, 0.3637, 0.428], ["As", 0.8869, 0.1269, 0.4276], ["As", 0.6024, 0.8719, 0.435], ["As", 0.8752, 0.6343, 0.4331], ["Al", 0.9991, 0.2482, 0.3789], ["In", 0.2541, 0.0048, 0.3798], ["Al", 0.9945, 0.7432, 0.3806], ["In", 0.2485, 0.5031, 0.3845], ["Al", 0.5012, 0.2479, 0.378], ["In", 0.7419, 0.9954, 0.3838], ["Al", 0.4991, 0.7425, 0.384], ["In", 0.7457, 0.5018, 0.3845], ["As", 0.1142, 0.125, 0.3335], ["As", 0.3858, 0.375, 0.3335], ["As", 0.1142, 0.625, 0.3335], ["As", 0.3858, 0.875, 0.3335], ["As", 0.6142, 0.125, 0.3335], ["As", 0.8858, 0.375, 0.3335], ["As", 0.6142, 0.625, 0.3335], ["As", 0.8858, 0.875, 0.3335], ["Al", 0.0, 0.0, 0.2859], ["In", 0.25, 0.25, 0.2859], ["Al", 0.0, 0.5, 0.2859], ["In", 0.25, 0.75, 0.2859], ["Al", 0.5, 0.0, 0.2859], ["In", 0.75, 0.25, 0.2859], ["Al", 0.5, 0.5, 0.2859], ["In", 0.75, 0.75, 0.2859], ["As", 0.1142, 0.375, 0.2382], ["As", 0.3858, 0.125, 0.2382], ["As", 0.1142, 0.875, 0.2382], ["As", 0.3858, 0.625, 0.2382], ["As", 0.6142, 0.375, 0.2382], ["As", 0.8858, 0.125, 0.2382], ["As", 0.6142, 0.875, 0.2382], ["As", 0.8858, 0.625, 0.2382], ["Al", 0.0, 0.25, 0.1906], ["In", 0.25, 0.0, 0.1906], ["Al", 0.0, 0.75, 0.1906], ["In", 0.25, 0.5, 0.1906], ["Al", 0.5, 0.25, 0.1906], ["In", 0.75, 0.0, 0.1906], ["Al", 0.5, 0.75, 0.1906], ["In", 0.75, 0.5, 0.1906], ["As", 0.1142, 0.125, 0.1429], ["As", 0.3858, 0.375, 0.1429], ["As", 0.1142, 0.625, 0.1429], ["As", 0.3858, 0.875, 0.1429], ["As", 0.6142, 0.125, 0.1429], ["As", 0.8858, 0.375, 0.1429], ["As", 0.6142, 0.625, 0.1429], ["As", 0.8858, 0.875, 0.1429], ["Al", 0.0005, 0.0011, 0.0973], ["In", 0.251, 0.2556, 0.0921], ["Al", 0.0009, 0.4985, 0.0968], ["In", 0.2547, 0.7483, 0.0945], ["Al", 0.5021, 0.9998, 0.0938], ["In", 0.7437, 0.2574, 0.0953], ["Al", 0.5001, 0.4982, 0.0947], ["In", 0.7449, 0.7531, 0.0953], ["As", 0.114, 0.3882, 0.0446], ["As", 0.4022, 0.1328, 0.044], ["As", 0.1148, 0.8794, 0.0499], ["As", 0.3935, 0.6272, 0.0448], ["As", 0.602, 0.3696, 0.0466], ["As", 0.8821, 0.1216, 0.0514], ["As", 0.6054, 0.8701, 0.0429], ["As", 0.8888, 0.625, 0.0517], ["Al", 0.0016, 0.2449, 0.005], ["In", 0.2462, 0.0144, 0.0068], ["Al", 0.9994, 0.7513, 0.0046], ["In", 0.2324, 0.5378, 0.9975], ["Al", 0.5008, 0.2142, 0.9778], ["In", 0.7814, 0.9594, 0.0058], ["Al", 0.5176, 0.7279, 0.9886], ["In", 0.7252, 0.5263, 0.0116], ["O", 0.1012, 0.6678, 0.9789], ["O", 0.2804, 0.0806, 0.5902], ["O", 0.828, 0.4655, 0.7772], ["O", 0.8924, 0.8964, 0.4919], ["O", 0.8971, 0.8224, 0.6237], ["O", 0.6707, 0.083, 0.7335], ["Hf", 0.0045, 0.0639, 0.7331], ["Hf", 0.3975, 0.7859, 0.6712], ["Hf", 0.6069, 0.1646, 0.8811], ["O", 0.2677, 0.5566, 0.9318], ["O", 0.3704, 0.3012, 0.751], ["O", 0.7102, 0.2599, 0.5386], ["O", 0.5672, 0.0482, 0.5246], ["Hf", 0.7299, 0.4382, 0.552], ["O", 0.6705, 0.6291, 0.7649], ["O", 0.7112, 0.1297, 0.8278], ["O", 0.9361, 0.9098, 0.7519], ["Hf", 0.2867, 0.1458, 0.7422], ["O", 0.7938, 0.0367, 0.9441], ["Al", 0.7884, 0.1852, 0.9487], ["O", 0.9825, 0.1009, 0.7978], ["O", 0.9182, 0.6873, 0.8052], ["Hf", 0.9725, 0.8414, 0.8087], ["O", 0.5893, 0.4641, 0.5201], ["O", 0.7242, 0.4684, 0.9431], ["Hf", 0.4616, 0.8993, 0.7576], ["O", 0.9851, 0.744, 0.8974], ["O", 0.2178, 0.2213, 0.7973], ["Hf", 0.9416, 0.5275, 0.8195], ["O", 0.925, 0.362, 0.851], ["O", 0.1027, 0.9305, 0.5884], ["O", 0.5413, 0.7048, 0.6488], ["O", 0.043, 0.4388, 0.7752], ["O", 0.733, 0.8015, 0.9093], ["O", 0.2388, 0.5671, 0.7689], ["O", 0.0923, 0.9239, 0.8457], ["Hf", 0.2734, 0.4998, 0.6417], ["O", 0.6457, 0.2336, 0.9569], ["Hf", 0.1158, 0.2763, 0.6654], ["O", 0.519, 0.4901, 0.7939], ["O", 0.8703, 0.5162, 0.5855], ["O", 0.1614, 0.0343, 0.7602], ["Hf", 0.1169, 0.6539, 0.551], ["O", 0.0668, 0.9549, 0.6839], ["Hf", 0.6445, 0.694, 0.705], ["O", 0.7537, 0.8251, 0.6987], ["Hf", 0.8175, 0.6817, 0.5943], ["O", 0.9693, 0.719, 0.5583], ["O", 0.5967, 0.5201, 0.6955], ["O", 0.9925, 0.4079, 0.6748], ["Hf", 0.9295, 0.3494, 0.7359], ["O", 0.1718, 0.5771, 0.6021], ["O", 0.6057, 0.8698, 0.7909], ["O", 0.8525, 0.4158, 0.4998], ["O", 0.2047, 0.789, 0.5304], ["O", 0.3705, 0.622, 0.8487], ["Hf", 0.9389, 0.9024, 0.5585], ["O", 0.2983, 0.9858, 0.8374], ["O", 0.4777, 0.1305, 0.9316], ["Hf", 0.1936, 0.7067, 0.732], ["Hf", 0.6214, 0.1443, 0.5718], ["O", 0.5193, 0.5627, 0.9096], ["Hf", 0.5118, 0.6618, 0.8004], ["O", 0.6093, 0.7109, 0.8522], ["O", 0.8579, 0.284, 0.6156], ["O", 0.1143, 0.5635, 0.8494], ["Hf", 0.1416, 0.0922, 0.8264], ["O", 0.8857, 0.8246, 0.9803], ["O", 0.6688, 0.6027, 0.5758], ["Hf", 0.6688, 0.879, 0.8502], ["Hf", 0.5792, 0.5415, 0.6284], ["O", 0.3913, 0.798, 0.8048], ["Hf", 0.8393, 0.4327, 0.6446], ["Hf", 0.8803, 0.1984, 0.8381], ["Hf", 0.2163, 0.9858, 0.5396], ["O", 0.2292, 0.1599, 0.8814], ["O", 0.0648, 0.0053, 0.5134], ["O", 0.0455, 0.72, 0.7039], ["Al", 0.6958, 0.1807, 0.7732], ["O", 0.6768, 0.4043, 0.614], ["O", 0.3062, 0.8386, 0.7243], ["Hf", 0.4525, 0.3298, 0.8084], ["O", 0.2359, 0.1411, 0.6794], ["Hf", 0.8929, 0.129, 0.6311], ["Hf", 0.242, 0.8259, 0.8373], ["Hf", 0.3683, 0.0682, 0.8877], ["Hf", 0.8975, 0.8765, 0.9151], ["Hf", 0.3199, 0.2423, 0.5696], ["O", 0.5691, 0.3374, 0.8726], ["O", 0.1142, 0.1639, 0.9846], ["O", 0.4242, 0.4921, 0.6164], ["O", 0.5652, 0.9919, 0.8757], ["Hf", 0.6672, 0.4576, 0.7515], ["O", 0.8998, 0.28, 0.9644], ["O", 0.1377, 0.7719, 0.79], ["O", 0.0841, 0.5439, 0.5066], ["O", 0.7792, 0.3868, 0.7041], ["O", 0.0053, 0.4923, 0.9275], ["O", 0.229, 0.3323, 0.6137], ["Hf", 0.5607, 0.41, 0.9291], ["O", 0.028, 0.9623, 0.9377], ["O", 0.4361, 0.7496, 0.9438], ["Al", 0.2533, 0.5484, 0.8272], ["O", 0.2931, 0.6465, 0.6788], ["O", 0.6067, 0.3, 0.7741], ["O", 0.7716, 0.8058, 0.5517], ["O", 0.4582, 0.1772, 0.8448], ["O", 0.8129, 0.5509, 0.8749], ["O", 0.3645, 0.3532, 0.5111], ["O", 0.2373, 0.7469, 0.8933], ["O", 0.8361, 0.2392, 0.774], ["O", 0.6769, 0.0811, 0.6295], ["O", 0.353, 0.9339, 0.4992], ["O", 0.8435, 0.9101, 0.849], ["O", 0.2415, 0.1575, 0.5195], ["Hf", 0.6827, 0.9873, 0.6844], ["O", 0.7837, 0.235, 0.8943], ["O", 0.4181, 0.0582, 0.7568], ["Hf", 0.1059, 0.6304, 0.9124], ["O", 0.4904, 0.7189, 0.7361], ["O", 0.0632, 0.1457, 0.6252], ["Hf", 0.1145, 0.0954, 0.9263], ["O", 0.8573, 0.0092, 0.68], ["O", 0.7676, 0.6133, 0.6552], ["O", 0.8663, 0.0419, 0.577], ["O", 0.4797, 0.2212, 0.5834], ["O", 0.1071, 0.261, 0.7323], ["O", 0.6448, 0.6576, 0.975], ["Hf", 0.9311, 0.8389, 0.6864], ["Al", 0.3735, 0.6504, 0.9079], ["O", 0.2221, 0.4118, 0.6943], ["O", 0.2658, 0.0109, 0.9393], ["O", 0.4424, 0.3466, 0.9649], ["Hf", 0.8724, 0.4118, 0.9106], ["O", 0.5272, 0.9035, 0.6939], ["O", 0.3027, 0.4097, 0.8215], ["Hf", 0.2102, 0.3863, 0.7611], ["Hf", 0.1856, 0.0037, 0.6396], ["Hf", 0.6835, 0.6399, 0.9063], ["O", 0.3063, 0.8837, 0.6351], ["O", 0.9473, 0.1976, 0.6946], ["O", 0.0138, 0.1452, 0.8756]]}, "definitions": "The barrier for holes is the channel's valence edge less the insulator's, and that for electrons is the insulator's conduction edge less the channel's. By our own rule, the glass's valence edge passes over one filled level for every 20 anions, which in oxides usually puts it 0.2 to 0.7 eV under the highest, and with nitrogen can put it further. Its conduction edge passes over up to as many empty levels that are spread over fewer than ten atoms.", "run_times": ["r²SCAN and HSE06 on the channel's crystal in our DFT code (8 atoms): 322 s on 16 vCPUs (Intel Xeon).", "melt, quench and vibrations of the glass with PET-MAD, 6 runs (103 atoms): 2,058 to 2,235 s each on 4 vCPUs (AMD EPYC).", "r²SCAN relaxation of the glass in our DFT code, 6 runs (103 atoms): 117 to 565 s each on 16 vCPUs (AMD EPYC, Intel Xeon).", "levels of the glass in our DFT code, once with HSE06 and twice with dielectric-dependent PBE0, 6 runs (103 atoms): 446 to 1,844 s each on 16 vCPUs (AMD EPYC, Intel Xeon).", "melt and quench of the insulator on the channel with PET-MAD, 10 runs (230 atoms): 615 to 1,079 s each on 16 vCPUs (AMD EPYC, Intel Xeon).", "r²SCAN relaxation of the stack in our DFT code, 10 runs (230 atoms): 261 to 886 s each on 16 vCPUs (AMD EPYC, Intel Xeon)."]}